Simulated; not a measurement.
{"formula": "Ca2AgFeO3Se", "space_group": "P4/nmm", "property": "surface energy and band edges", "of": {"face": "(0 0 1)", "terminations": ["half a plane of Se, with Ca at 1.43 Å beneath it as cut", "half a plane of Se, with 2 Ag at 1.99 Å beneath it as cut"]}, "method": {"name": "r²SCAN on a slab, with HSE06 for the band edges that are marked so", "program": "dft"}, "notes": ["The cut leaves half of one plane on each side, and a face that ends in a whole plane can have very different values.", "The slab's two sides differ, so its energy and stress are their means, and any pair of numbers is in the order of the terminations.", "The slab is bare and stoichiometric. A learned potential (PET-OMat) chose its cut and starting positions, from which r²SCAN relaxed it, with its middle held.", "The remaining notes are on the crystal's structure and ground state.", "r²SCAN can choose the wrong magnetic order, or give one to a crystal that really has none."], "caution": "Some of these results are doubtful; see the notes after them.", "structure": {"origin_choice": 2, "cell": {"a": 3.877, "c": 16.014}, "sites": [["Ag", "2a", 0.75, 0.25, 0], ["Ca", "2c", 0.25, 0.25, 0.2136], ["Ca", "2c", 0.25, 0.25, 0.4191], ["Fe", "2c", 0.25, 0.25, 0.6747], ["O", "2c", 0.25, 0.25, 0.5577], ["O", "4f", 0.75, 0.25, 0.3053], ["Se", "2c", 0.25, 0.25, 0.8755]], "relaxed_in": "r²SCAN", "starting_structure": "a calculated one from the Open Quantum Materials Database", "slab": {"atoms": 64, "thickness_A": 32.0, "surface_cell": {"a": 5.48, "b": 5.48, "gamma": 90.0}}}, "values": {"mean_surface_energy_J_per_m2": null, "ionisation_energy_eV": null, "electron_affinity_eV": null}, "ground_state": {"method": "r²SCAN", "program": "dft", "energy_above_hull_meV_per_atom": 26, "magnetic_order": "antiferromagnetic"}, "notes_on_the_results": {"notes": ["The slab, or the cell that it's set against, may not have kept the crystal's state of spins and orbitals, since the slab has under a quarter of that cell's gap. So its figures are unreliable, and none is given as a value.", "The cut breaks 13.3 Ag–Se (2.78 Å) and 13.3 Ca–Se (3.09 Å) bonds per nm², besides 3.3 Fe–Se (3.22 Å) contacts, for the two new faces together.", "The remaining notes are on the crystal's structure and ground state.", "Without a U, the gap in r²SCAN of a compound with moments on an open d shell can be several times too narrow."], "on_the_method": {"known_error": "None applies, since it gives no value."}}, "run_times": {"this_property": ["The learned potential PET-OMat, first guess at the structure, which DFT may not use (32 atoms): 10 s on 4 vCPUs (AMD EPYC).", "The learned potential PET-OMat, screening and relaxations of candidate slabs, 4 runs: from 2.7 min (at most 96 atoms, 1 face) to 9.5 min (at most 179 atoms, 4 faces) on 16 vCPUs, summing to 24 min.", "r²SCAN relaxation in a fixed cell, 6 runs (spin-polarised, cell with vacuum): from 16 s (32 atoms, 9 k-points, 4 steps) to 8.8 min (160 atoms, 6 k-points, 7 steps) on 16 vCPUs, summing to 24 min.", "r²SCAN single point, 13 runs (spin-polarised): from 19 s (32 atoms, 32 k-points) to 8.2 min (160 atoms, 8 k-points, cell with vacuum) on 16 vCPUs, summing to 30 min.", "r²SCAN single point (32 atoms, 9 k-points, spin-polarised, cell with vacuum): 2.0 min on 4 vCPUs (Intel Xeon).", "r²SCAN single point with band energies, 3 runs (spin-polarised, cell with vacuum): from 4.2 min (64 atoms, 36 k-points, bands at 28 k-points) to 30 min (160 atoms, 8 k-points, bands at 17 k-points) on 16 vCPUs, summing to 53 min.", "r²SCAN single point with band energies (32 atoms, 16 k-points, bands at 1 k-point, spin-polarised): 25 s on 4 vCPUs (AMD EPYC).", "HSE06 single point with band energies (32 atoms, 16 k-points, bands at 2 k-points, spin-polarised): 80 s on 32 vCPUs (Intel Xeon).", "HSE06 single point, 3 runs (spin-polarised, cell with vacuum): from 1.9 min (32 atoms, 9 k-points) to 24 min (96 atoms, 3 k-points) on 16 vCPUs, summing to 39 min.", "Together these used 46 vCPU-hours.", "These runs were for 3 cuts of its faces together."]}}